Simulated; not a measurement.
{"formula": "HfCoSb", "space_group": "F-43m", "property": "point defect", "of": {"defect": "As on Sb's site"}, "method": {"name": "r²SCAN supercell at one k-point, searched from several starting structures in PBEsol, corrected for its size, and set against HSE06's band edges", "program": "VASP 6.6.1, with our DFT code for the band edges and the permittivity, and pydefect 0.10.1 for the correction"}, "notes": ["An electron that might trap itself beside it wasn't sought. Only the nearest neighbours are listed, so longer bonds may be left out. HSE06 may make the gap of a non-magnetic compound of Co far too wide, as it does pyrite's by over 1 eV, so levels may lie nearer one edge or both than is given. The edges' error also passes into the formation energies of charged states, and of those with a shallow or localised carrier.", "The remaining notes are on the crystal's structure and ground state.", "The gap in r²SCAN is typically 20 to 30% too narrow, by our tests."], "structure": {"cell": {"a": 6.028}, "sites": [["Hf", "4a", 0, 0, 0], ["Co", "4c", 0.25, 0.25, 0.25], ["Sb", "4b", 0.5, 0.5, 0.5]], "relaxed_in": "r²SCAN", "starting_structure": "a calculated one from the Open Quantum Materials Database"}, "values": {"host_band_gap_eV": 1.48, "stable_charges": [0], "transition_levels": [], "formation_energy_with_fermi_level_at_valence_band_top_eV": {"0": 0.2}, "formation_energy_with_fermi_level_in_mid_gap_eV": 0.2, "growth_for_these_energies": {"favours_the_defect": "most", "chemical_potentials_from_elements_at_0_K_eV": {"As": -0.51, "Sb": -0.14}, "in_equilibrium_with": ["solid HfCoAs from Alexandria"]}}, "ground_state": {"method": "r²SCAN", "program": "our DFT code", "energy_above_hull_meV_per_atom": 0, "magnetic_order": "none"}, "notes_on_the_results": {"notes": ["Charges from +2 to −2 were calculated, in a supercell of 48 atoms whose images lie 10.4 Å apart. There, at one mean-value k-point, away from Γ, VASP relaxed 15 defect structures with PBEsol, and then, with r²SCAN, the best at each charge that the defect held. A relaxation stops, often at its first step in the second functional, once it is predicted to gain under 4 meV more in the first or 8 meV in the second, and that gain is counted. One that runs out of steps may have up to 50 meV left. The size correction (after Kumagai and Oba) uses a static permittivity of 24.", "Aligned by the mean electrostatic potential, HSE06's valence-band top lies 0.15 eV below r²SCAN's, and its conduction-band bottom 0.03 eV above r²SCAN's, whose gap is 1.30 eV with the supercell's settings. These values leave out spin–orbit coupling, which narrows the ground state's gap by 0.03 eV. Unless it is said below, a deep level stays put while those edges move, so its depth changes by that edge's shift.", "The defect is neutral at every Fermi level, with no level in the gap.", "At a charge of 0, it has 4 Co at 2.56 Å and 6 Hf at 2.96 Å, where Sb had 4 Co at 2.61 Å and 6 Hf at 3.01 Å."], "on_the_method": {"known_error": "This sort of defect wasn't checked systematically, but donors' levels deeper than 0.1 eV were 0.4 eV from measured ones on average, and anion vacancies' 0.6 eV; formation energies were 0.5 eV off for Schottky and Frenkel pairs, nearly all in halides, and a like calculation of neutral oxygen vacancies was 0.8 eV off."}}, "run_times": {"this_property": ["Our DFT code, r²SCAN single point (3 atoms, 6×6×6 k-mesh): 4 s on 4 vCPUs (Intel Xeon).", "Our DFT code, HSE06 single point with band energies (3 atoms, 7×7×7 k-mesh, bands at 4 k-points): 31 s on 16 vCPUs (Intel Xeon).", "Our DFT code, r²SCAN single point with band energies (3 atoms, 7×7×7 k-mesh, bands at 4 k-points): 3 s on 4 vCPUs (Intel Xeon).", "Our DFT code, r²SCAN DFPT Γ-point phonons, permittivity and Born charges with their ground state (3 atoms, 7×7×7 k-mesh, further k-points of its own for the field's response): 13 s on 4 vCPUs (AMD EPYC).", "pydefect, finite-size charge corrections, 12 runs: 1 to 3 s each on 4 vCPUs, summing to 24 s.", "Its runs, timed or not, include those on the perfect crystal, and any on an element, but not those behind its hull of competing phases."]}}